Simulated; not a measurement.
{"formula": "Cs2Zn(SO4)2·6H2O", "space_group": "P2_1/c", "property": "band gap", "method": {"name": "HSE06, without phonons or spin–orbit coupling, but for the values that name the coupling", "program": "dft"}, "notes": ["Coordinates of k are in the reciprocal axes of the conventional cell."], "values": {"band_gap_eV": 6.76, "gap_type": "direct", "valence_top_at": "Γ", "conduction_bottom_at": "Γ", "least_direct_gap_eV": 6.76, "band_gap_with_spin_orbit_eV": 6.76}, "structure": {"cell": {"a": 6.37, "b": 12.784, "c": 9.281, "beta": 106.84}, "sites": [["Cs", "4e", 0.355, 0.1449, 0.6291], ["Zn", "2a", 0, 0, 0], ["H", "4e", 0.0163, 0.6826, 0.6529], ["H", "4e", 0.0741, 0.5962, 0.7773], ["H", "4e", 0.0875, 0.1294, 0.2354], ["H", "4e", 0.3176, 0.0991, 0.2092], ["H", "4e", 0.3083, 0.6392, 0.5235], ["H", "4e", 0.3329, 0.5603, 0.4026], ["S", "4e", 0.2588, 0.6455, 0.1047], ["O", "4e", 0.0105, 0.1089, 0.8278], ["O", "4e", 0.0579, 0.6817, 0.1413], ["O", "4e", 0.1615, 0.1127, 0.1593], ["O", "4e", 0.1995, 0.5788, 0.9689], ["O", "4e", 0.294, 0.5644, 0.4972], ["O", "4e", 0.3865, 0.7373, 0.0811], ["O", "4e", 0.3972, 0.5833, 0.2331]], "relaxed_in": "r²SCAN", "starting_structure": "a measured one from the Crystallography Open Database"}, "ground_state": {"method": "r²SCAN", "program": "dft", "energy_above_hull_meV_per_atom": 0, "band_gap_eV": 5.56, "magnetic_order": "none"}, "notes_on_the_results": {"notes": ["The valence bands are as high at a point near k = (0.34, 0, −0.39), to within 0.01 eV.", "Spin–orbit coupling doesn't change the gap in r²SCAN on this structure, and so is taken not to change HSE06's."], "on_the_method": {"known_error": "In our tests on 19 crystals other than halides to which it gave over 6 eV, HSE06 missed the measured gap, mostly an edge of absorption, by 0.65 eV on average, and was usually too narrow."}}, "run_times": {"this_property": ["HSE06 single point with band energies (62 atoms, 8 k-points, bands at 5 k-points): 32 s on 32 vCPUs (AMD EPYC).", "r²SCAN+SOC single point with band energies (62 atoms, 12 k-points, with a search for the band edges over many further k-points): 35 s on 16 vCPUs (AMD EPYC).", "Together these used 26 vCPU-minutes.", "Of these, the runs added for a study of the band edges with spin–orbit coupling (methods run: r²SCAN+SOC) used 9.3 vCPU-minutes.", "A calculation may also rest on runs that weren't added for it."]}}